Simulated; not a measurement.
{"formula": "NdVO4", "space_group": "I4_1/amd", "property": "Seebeck coefficient against doping and temperature", "of": {"carriers": "holes"}, "method": {"name": "Boltzmann equation at a constant relaxation time, on r²SCAN's bands with spin–orbit coupling", "program": "VASP 6.6.1 and BoltzTraP2 26.3.1", "known_error": "In our only tests with gaps over 1 eV in r²SCAN, on three oxides and TiCoSb, whose gaps reach 2.2 eV, it fell short of all 14 measured coefficients, typically by a third."}, "notes": ["The bands are VASP's, with its own PAW files, since our DFT code can't give spin–orbit coupling with the PAW files that we made to hold 4f in the core. So their gap without the coupling can differ from the ground state's.", "BoltzTraP2 interpolated the bands from 112 k-points that symmetry leaves distinct, and misses further points near the edges by about 2 meV.", "Each mass is that of one parabolic band with as many holes and the same conductivity or Seebeck coefficient.", "The values without an axis are for grains of all orientations side by side.", "While one sign of carrier conducts, the coefficient depends on how the relaxation time changes with energy, and not on its length. The second set of values has scattering in proportion to the density of states, which in doped crystals missed measurements by more, nearly always falling short, and sometimes had the wrong sign.", "Doping only moves the Fermi level in the static crystal's bands, which is crude at 10²¹ per cm³. Phonon drag and polarons are left out, and whether the crystal can be so doped or so heated isn't calculated.", "The remaining notes are on the crystal's structure and ground state.", "Nd is calculated as trivalent, with its 4f electrons held in the core, so their moment and levels are left out. Its PAW file is pslibrary's, regenerated with an added f projector that was set by agreement with VASP.", "The gap in r²SCAN is usually too narrow, but the 4f levels that are left out, above all Pr's and Tb's, can really lie inside a wide gap, and make the real one narrower still."], "caution": "Some of these results are doubtful; see the notes after them.", "structure": {"origin_choice": 2, "cell": {"a": 7.362, "c": 6.437}, "sites": [["Nd", "4a", 0, 0.75, 0.125], ["V", "4b", 0, 0.25, 0.375], ["O", "16h", 0, 0.0707, 0.2062]], "relaxed_in": "r²SCAN", "starting_structure": "a measured one from the Crystallography Open Database"}, "values": {"net_doping_per_cm3": [1e+18, 1e+19, 1e+20, 1e+21], "seebeck_coefficient_microvolt_per_K": {"300 K": [780, 582, 384, 194], "600 K": [856, 658, 459, 262], "900 K": [887, 688, 490, 292]}, "seebeck_coefficient_with_scattering_by_density_of_states_microvolt_per_K": {"300 K": [721, 523, 328, 152], "600 K": [821, 623, 425, 234], "900 K": [867, 668, 470, 274]}, "seebeck_coefficient_by_axis_microvolt_per_K": {"a": {"300 K": [772, 574, 376, 186], "600 K": [846, 647, 449, 253], "900 K": [880, 681, 483, 285]}, "c": {"300 K": [815, 616, 418, 226], "600 K": [886, 687, 489, 290], "900 K": [905, 707, 508, 308]}}, "conductivity_over_relaxation_time_1e18_per_ohm_m_s": {"300 K": [0.007, 0.07, 0.71, 7.4], "600 K": [0.0073, 0.073, 0.73, 7.3], "900 K": [0.007, 0.07, 0.7, 7.0]}, "conductivity_over_relaxation_time_by_axis_1e18_per_ohm_m_s": {"a": {"300 K": [0.0085, 0.085, 0.86, 8.7], "600 K": [0.0082, 0.082, 0.82, 8.1], "900 K": [0.0075, 0.075, 0.75, 7.4]}, "c": {"300 K": [0.0041, 0.041, 0.41, 4.7], "600 K": [0.0056, 0.056, 0.56, 5.8], "900 K": [0.006, 0.06, 0.6, 6.1]}}, "fermi_level_below_the_valence_band_top_eV": {"300 K": [-0.16, -0.1, -0.04, 0.03], "600 K": [-0.38, -0.27, -0.14, -0.02], "900 K": [-0.62, -0.44, -0.27, -0.08]}, "conductivity_mass_in_electron_masses": {"300 K": [4.0, 4.0, 4.0, 3.8], "600 K": [3.9, 3.9, 3.9, 3.8], "900 K": [4.0, 4.0, 4.0, 4.1]}, "seebeck_mass_in_electron_masses": {"300 K": [9.2, 9.2, 9.2, 9.1], "600 K": [8.3, 8.3, 8.3, 8.1], "900 K": [7.0, 7.0, 7.0, 6.8]}, "highest_power_factor_over_relaxation_time_1e10_W_per_m_K2_s": {"300 K": 28, "600 K": 50, "900 K": 59}, "doping_at_that_power_factor_per_cm3": {"300 K": 1e+21, "600 K": 1e+21, "900 K": 1e+21}, "seebeck_coefficient_at_that_power_factor_microvolt_per_K": {"300 K": 194, "600 K": 262, "900 K": 292}, "gap_of_these_bands_eV": 3.37}, "ground_state": {"method": "r²SCAN", "program": "our DFT code", "energy_above_hull_meV_per_atom": 0, "magnetic_order_without_4f_moments": "none"}, "notes_on_the_results": {"notes": ["The bands have a gap of 3.37 eV, against a gap of 3.37 eV without spin–orbit coupling. The 4f electrons of Nd are held in the core. That leaves out their moments, which would scatter the carriers, and their levels, which may lie in the gap and trap them.", "Within 0.3 eV of their top, the valence bands have maxima at Γ (one valley), at a point near k = (0.01, 0, 0.37) (2 valleys, 0.06 eV lower) and at a point near k = (0, 0, 0.43) (2 valleys, 0.09 eV lower). Here k is in the reciprocal axes of the conventional cell. Valleys with a barrier of under 15 meV between them count as one.", "The highest power factor is sought among the dopings of 10¹⁷ to 10²¹ per cm³ that give the coefficient the carriers' own sign, and leave the Fermi level within 0.5 eV of the gap. At 300, 600 and 900 K it is still rising at one of those limits.", "The remaining notes are on the crystal's structure and ground state.", "An estimate puts this formula's other structure higher. It rests on a stored DFT result in our DFT code's r²SCAN+rVV10, shifted by a fit to the scale of our DFT code's r²SCAN. Only the shift depends on a structure that a learned potential relaxed."]}, "run_times": {"this_property": ["VASP, r²SCAN single point, 2 runs (12 atoms): 47 s (3×3×3 k-mesh, light settings) and 2.0 min (5×5×5 k-mesh) on 4 vCPUs (AMD EPYC).", "VASP, r²SCAN single point with band energies (12 atoms, 45 k-points, bands at 79 k-points): 7.2 min on 4 vCPUs (AMD EPYC).", "VASP, r²SCAN+SOC single point with band energies, 3 runs (12 atoms, 45 k-points): from 4.7 min (bands at 9 k-points) to 21 min (bands at 105 k-points) on 16 vCPUs (AMD EPYC), summing to 36 min.", "BoltzTraP2, band interpolation and Boltzmann transport (12 atoms, 13 bands, 112 irreducible k-points): 3 s on 4 vCPUs (AMD EPYC).", "BoltzTraP2, band interpolation and search for valleys (12 atoms, 13 bands, 112 irreducible k-points): 2 s on 4 vCPUs (AMD EPYC).", "Together these used 10 vCPU-hours."]}}